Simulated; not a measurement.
{"formula": "Fe2MnGe", "space_group": "F-43m", "property": "Bader charges", "method": {"name": "r²SCAN, with Bader's analysis of the density", "program": "our DFT code", "known_error": "In our tests on over 100 crystals, our DFT code's and VASP's mean charges of an element differed by 0.01 e in the median, and by about 0.3 e at most, in perchlorates, where our DFT code's match a calculation with all the electrons."}, "notes": ["Sites are numbered by element in the order of the structure's list, and are given only where an element's atoms differ by 0.05 e or more.", "A Bader charge is not an oxidation state: in a salt it's usually smaller, and in an alloy it also counts how the atoms share the space.", "Our own script averages the atoms' charges, and gives any maximum of the density on a bond between two like atoms of a non-metal or metalloid to those atoms.", "Electrons between the atoms, as in an electride, count as an atom's unless the density has a maximum there.", "The remaining notes are on the crystal's structure and ground state.", "r²SCAN puts the magnetic metals Cr, Fe and Co too low in energy beside many of their compounds, so one that has been made can seem unstable, most of all where that element is among its competing phases.", "r²SCAN can give a metal moments that are too large, or that the real one lacks, and can choose the wrong order."], "caution": "The crystal's structure or ground state is in some doubt; see the notes after the results.", "values": {"mean_charges_e": {"Fe": 0.06, "Mn": 0.43, "Ge": -0.54}, "charges_of_unlike_sites_e": {"Fe1": 0.1, "Fe2": 0.02}, "mean_basin_volumes_Å3": {"Fe": 11.9, "Mn": 11.1, "Ge": 15.6}}, "structure": {"cell": {"a": 5.868}, "sites": [["Fe", "4a", 0, 0, 0], ["Fe", "4c", 0.25, 0.25, 0.25], ["Mn", "4b", 0.5, 0.5, 0.5], ["Ge", "4d", 0.75, 0.75, 0.75]], "relaxed_in": "r²SCAN", "starting_structure": "a calculated one from the Open Quantum Materials Database"}, "ground_state": {"method": "r²SCAN", "program": "our DFT code", "energy_above_hull_meV_per_atom": 78, "magnetic_order": "ferromagnetic", "kind_of_order_is_decided_in_this_method": false}, "notes_on_the_results": {"notes": ["The remaining notes are on the crystal's structure and ground state.", "The magnetic order is undecided, since the lowest states are too close to rank with confidence."]}, "run_times": {"this_property": ["Our DFT code, r²SCAN single point with Bader charges (4 atoms, 16×16×16 k-mesh, spin-polarised): 57 s on 4 vCPUs (AMD EPYC)."]}}